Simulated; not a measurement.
{"formula": "AuTeI", "space_group": "P2_1/c", "property": "an insulator's quasiparticle gap, as photoemission measures it", "method": {"name": "G₀W₀, starting from the crystal as relaxed in r²SCAN+rVV10", "program": "dft", "settings": {"start": "PBE"}, "as_run": ["G₀W₀ from PBE, by the DFT code, on the structure that r²SCAN+rVV10 relaxed in the DFT code, with the screening's full dependence on frequency and without spin–orbit coupling or phonons."], "by_quantity": ["band gap, least direct gap: G₀W₀ from PBE"], "in_general": "One step of many-body perturbation theory corrects a starting functional's band edges for screened exchange and correlation. Excitons, phonons and spin–orbit coupling, which usually lower absorption edges, are left out. Started from r²SCAN it averaged 0.1 eV above 24 simple solids' measured gaps, and started from HSE06 0.3, scattering by 0.2. From r²SCAN, shallow filled d levels left gaps too narrow, by 1.4 eV in CuCl and 0.5 in ZnO, probably partly because our basis is incomplete. The DFT code calculates the quasiparticle levels. Our own scripts extrapolate them in plane waves and k-points, interpolate the corrections onto the crystal's denser bands, and for heavy atoms may estimate spin–orbit coupling from its effect in r²SCAN.", "caveats": ["One step of GW depends on its start. From PBE it usually leaves gaps too narrow, most with shallow filled d levels, or where it more than doubles PBE's gap."]}, "notes": ["G₀W₀ from PBE, by the DFT code, on the structure that r²SCAN+rVV10 relaxed in the DFT code, with the screening's full dependence on frequency and without spin–orbit coupling or phonons."], "caution": "Some of these results are doubtful; see the notes after them.", "structure": {"cell": {"a": 7.282, "b": 7.672, "c": 7.309, "beta": 105.5}, "sites": [["Au", "4e", 0.0312, 0.1372, 0.2663], ["Te", "4e", 0.1764, 0.634, 0.9862], ["I", "4e", 0.3214, 0.0899, 0.1063]], "relaxed_in": "r²SCAN+rVV10", "starting_structure": "a measured one from the Crystallography Open Database"}, "values": {"band_gap_by_G₀W₀_from_PBE_in_eV": 1.4, "least_direct_gap_by_G₀W₀_from_PBE_in_eV": 1.45, "excess_of_the_least_direct_gap_over_the_band_gap_by_G₀W₀_from_PBE_in_eV": 0.05}, "notes_on_the_results": {"notes": ["Band gap by G₀W₀: 1.40 eV, indirect, from a point near k = (0.17, 0, 0.17) to a point near k = (0, 0.4, 0). The least direct gap is 1.45 eV, at a point near k = (0.03, 0.39, 0.08). Other k-points, in another valley or along a flat band, lie so near an edge in energy that whether the gap is direct is too close to tell. Taken at face value, the valence band is 0.02 eV lower at the zone-boundary point k = (0.5, 0, 0) than at a point near k = (0.17, 0, 0.17), and the conduction band is 0.02 eV higher at a point near k = (0.5, 0.04, −0.33) than at a point near k = (0, 0.4, 0). Here k is in the reciprocal axes of the conventional cell.", "In PBE, G₀W₀'s two edge states lie 0.94 eV apart. With bare exact exchange in place of PBE's exchange and correlation they would lie 5.4 eV apart, so screening takes back 4.0 eV. The quasiparticles' weights Z are 0.73 at the top and 0.74 at the bottom.", "Convergence: 16 k-points, with the screening and the empty bands cut off at 100 eV, give an unconverged 1.47 eV. Extrapolating the mesh, from 8 and 16 points, changes that by 0.00 eV. Extrapolating the basis, by runs with harder PAW files and cutoffs of up to 260 eV on a coarser mesh, and by a remainder that is fitted to higher cutoffs in small cells, changes it by −0.07 eV. An edge lies between the mesh's points, where the correction is interpolated. The numerical error is about ±0.06 eV, mostly from the basis."], "on_the_method": {"caveats": ["An edge lies between the mesh's points, where the correction is interpolated. The numerical error is about ±0.06 eV, mostly from the basis."], "uncertainty_of_the_calculation": {"band gap": "0.06 eV"}}}, "run_times": {"this_calculation": ["G₀W₀@PBE quasiparticle energies with their ground state, 4 runs (12 atoms): from 2.9 min (2 k-points, 1,998 bands, 165 eV screening cutoff) to 14 min (16 k-points, 997 bands, 100 eV screening cutoff) on 16 vCPUs, summing to 32 min.", "G₀W₀@PBE quasiparticle energies with their ground state, 2 runs (12 atoms, 2 k-points): 91 s (997 bands, 100 eV screening cutoff) and 2.6 min (1,065 bands, 105 eV screening cutoff) on 4 vCPUs (AMD EPYC).", "r²SCAN+rVV10 single point with band energies (12 atoms, 30 k-points, bands at 2 k-points): 41 s on 4 vCPUs (Intel Xeon).", "r²SCAN single point (12 atoms, 30 k-points): 7 s on 4 vCPUs (AMD EPYC).", "r²SCAN single point (12 atoms, 5×5×5 k-mesh): 15 s on 16 vCPUs (Intel Xeon).", "r²SCAN single point with band energies, 3 runs (12 atoms, 30 k-points): from 13 s (bands at 74 k-points) to 17 s (bands at 79 k-points) on 16 vCPUs, summing to 46 s.", "r²SCAN single point with band energies (12 atoms, 30 k-points, bands at 4 k-points): 37 s on 4 vCPUs (Intel Xeon).", "r²SCAN+SOC single point with band energies (12 atoms, 30 k-points, with a search for the band edges over many further k-points): 22 s on 16 vCPUs (Intel Xeon).", "Together these used 9.3 vCPU-hours."]}}